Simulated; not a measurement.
{"formula": "MnRuO4", "space_group": "I4_1md", "property": "orbital make-up of the electronic states", "method": {"name": "r²SCAN+U (U = 1.7 eV on Mn), with Löwdin's projections of the states", "program": "our DFT code", "known_error": "In our tests on eleven compounds of Cr to Ni, VASP's U, which acts on other orbitals than our DFT code's, gave the d states 1 to 9 points more of the valence edge, in one made the lowest empty state another band's, and moved the d states' centre up by up to 0.4 eV and the anion's p down by up to 0.6 in the five where those were compared, while another choice of orbitals often changes a share by 10 to 60% of itself."}, "notes": ["Our DFT code projects the states on free atoms' orbitals, made orthogonal by Löwdin's method, and our own script averages over energy, so counts and shares are approximate.", "A shell's centre is the mean energy of the middle 80% of its filled states, over all its element's atoms, and its marks are the means around their 10% and 90% points. Its count includes its share of the bonds, so a formally empty shell has one too.", "What a shell has below the lowest energy that is counted, as in the 2s bands of N, O and F, is left out, so its count can be short.", "Energies are from the valence-band top, and states are counted down to −12 eV. A shell may have gaps between its marks, so its centre is a mean and needn't be a level. Weight in a distant band can pull a mark far out, and the centre too.", "The U lowers the filled states of the shell that it acts on and raises the empty ones, so these figures depend on its size.", "The shares of the highest filled and the lowest empty state are means over any states that are degenerate with them. Those within 0.3 eV can differ, since a flatter band nearby can outweigh that state.", "The rest of the states lies in shells that aren't named, such as most elements' outer s, or in no orbital, as between the atoms. Most metals' empty p shells aren't projected on, so their neighbours' counts and shares take in part of that weight.", "The remaining notes are on the crystal's structure and ground state.", "r²SCAN+U can choose the wrong magnetic order, or give one to a crystal that really has none."], "caution": "The crystal's structure or ground state is in some doubt; see the notes after the results.", "values": {"filled_shells": {"Mn 3d": {"electrons_per_atom": 4.8, "centre_eV": -5.21, "lower_mark_eV": -7.3, "upper_mark_eV": -2.3}, "Ru 4d": {"electrons_per_atom": 5.8, "centre_eV": -3.74, "lower_mark_eV": -7.6, "upper_mark_eV": -0.7}, "O 2p": {"electrons_per_atom": 4.9, "centre_eV": -4.64, "lower_mark_eV": -7.4, "upper_mark_eV": -1.9}}, "shares_within_0.3_eV_of_the_valence_band_top_percent": {"Ru 4d": 67, "O 2p": 26, "Mn 3d": 4, "the rest": 2}, "shares_within_0.3_eV_of_the_conduction_band_bottom_percent": {"Ru 4d": 51, "O 2p": 27, "Mn 3d": 18, "the rest": 4}, "shares_of_the_highest_filled_state_percent": {"Ru 4d": 70, "O 2p": 27, "Mn 3d": 1, "the rest": 2}, "shares_of_the_lowest_empty_state_percent": {"Ru 4d": 67, "O 2p": 24, "Mn 3d": 7, "the rest": 2}}, "structure": {"cell": {"a": 6.332, "c": 5.966}, "sites": [["Mn", "4a", 0, 0, 0], ["Ru", "4a", 0, 0, 0.498], ["O", "8b", 0, 0.1955, 0.238], ["O", "8b", 0, 0.1944, 0.752]], "relaxed_in": "r²SCAN+U (U = 1.7 eV on Mn)", "starting_structure": "a calculated one from the Alexandria database"}, "ground_state": {"method": "r²SCAN+U", "program": "our DFT code", "energy_above_hull_meV_per_atom": 7, "magnetic_order": "antiferromagnetic", "kind_of_order_is_decided_in_this_method": false}, "notes_on_the_results": {"notes": ["The remaining notes are on the crystal's structure and ground state.", "The magnetic order is undecided.", "The electrons with a U may settle in several states, and this is the lowest that a search found in this cell.", "The crystal has moments on Ru, which has no U, and in our tests on such compounds so narrow a gap in r²SCAN+U was typically a seventh of HSE06's.", "The ground state leaves out spin–orbit coupling, which is strong on Ru, and can change or remove the moments, and with them the order and any gap.", "The search for the ground state also went on from the structure and moments of another calculation of this crystal, which had ended lower than its usual starts, and whose times aren't counted here. That calculation began from its own structure, in space group I4_1md, which may have been a measured one."]}, "run_times": {"this_property": ["Our DFT code, r²SCAN+U single point with density of states (12 atoms, 7×7×7 k-mesh, 13×13×13 k-mesh for the density of states, spin-polarised): 64 s on 16 vCPUs (Intel Xeon)."]}}